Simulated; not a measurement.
{"title": "A matched pair for the selective deposition of HfO₂: HfCp₂Me₂, with BuSH as the inhibitor, on W(110) and on SiO₂", "precursor": "HfCp₂Me₂ [bis(cyclopentadienyl)dimethylhafnium]", "inhibitor": "BuSH [butanethiol]", "co-reactant": "H₂O [water]", "series": ["Selective deposition: each precursor, after BuSH [butanethiol], on two surfaces. The first is bare W(110), and the second is amorphous SiO₂ with 4.1 OH per nm²", "Selective deposition: HfCp₂Me₂ [bis(cyclopentadienyl)dimethylhafnium], after each inhibitor, on two surfaces. The first is bare W(110), and the second is amorphous SiO₂ with 4.1 OH per nm²"], "method": "Plane-wave PAW DFT, on periodic slabs. Learned potentials quenched any glass and proposed the poses and paths, and r²SCAN+rVV10 refined the lowest, so it gives the structures, bond lengths and charges. The other functionals' energies are single points on those structures, with hybrids only where the slab has a gap. A lower pose or path may exist, and only a few sorts of first reaction were searched. On a layer those were up to three sorts at what is left of the surface, and one attack on the inhibitor.", "known_errors": "Such calculations failed our test of whether they predict a measured selectivity. A kinetic rule, which we fixed beforehand, turned their energies into a call of growth on one surface, on the other, or with no selectivity. It was right for 22 of 50 published cases (44%), where always saying “no selectivity” is right for 25. Of the 25 selective cases it got 6 and had 3 backwards, and it called 9 of the other 25 selective. Where all the functionals agreed it was right for 19 of 38. On 24 further cases it got 11, as does that same guess. This tests the slabs, the energies and that rule together, and says nothing of any one energy's accuracy. The simpler comparisons of rates that are given here weren't tested themselves, and neither they nor the methods' agreement should be read as a forecast of whether or where a film grows. Each surface is one small, ideal patch, which is taken to stay as it is. A rate is that of the most reactive site that was found, however scarce, so a face with few such sites can seem as reactive as one with many. Steps, grain boundaries, dirt, later reactions, the precursor's decomposition in the gas and the growth of nuclei are left out, so a ratio of first steps' rates isn't a film's selectivity. This method's transition states missed our check against measurements: r²SCAN+rVV10 put 18 of 19, mostly of small molecules on silicon and metals, lower against the gas than experiments do, and was off by 0.38 eV on average (76% of their mean size, or 3.7 decades in a rate at 250 °C), and rev-vdW-DF2 by 0.30 eV (59%). A second check judged r²SCAN+rVV10's mean errors by pass marks that we fixed beforehand. Its measurements are mostly of small molecules, and its desorptions mostly of weakly bound ones, near 200 K. The 55 free-energy barriers to desorption from metals were 22% off, mostly too high, which passes, but is no better than guessing one value for all (rev-vdW-DF2 was 30% off, mostly too low, and misses). Without Au and Ag r²SCAN+rVV10's error is 32%, which would miss. The 31 on bare oxides and graphite were 18% off, which passes (rev-vdW-DF2 was 29% off, and misses). The 20 prefactors of desorption were 1.5 decades off, mostly too high, which only just passes, but is no better than guessing one value for all. The 16 free-energy barriers to a first reaction on metals were 26% off, mostly too low, which misses (rev-vdW-DF2 was 26% off, mostly too low, and misses). The 14 free-energy barriers to a layer's decomposition on metals were 51% off, mostly too high, which misses, and is no better than guessing one value for all (rev-vdW-DF2 was 50% off, and misses). The worst was four times too high, in a perfect layer that left its fragments no free site, and 3 more layers gave no value. The 10 chances that a precursor reacts at a collision were 4.2 decades off, too high in 8, which misses, and is no better than guessing one value for all (rev-vdW-DF2 was 4.0 decades off, too high in 8, and misses). About half of those references are our estimates from the dose that saturates a face, whereas the calculation is for its best site. The 12 chances that H₂ or CH₄ reacts at a collision with a metal were 1.6 decades off, too high in 12, which passes (rev-vdW-DF2 was 1.0 decades off, too high in 10, and passes). The 43 full layers' densities were 27% off, which misses. On metals the outcome was right for 42 of 43 molecules that react on heating, and 18 of 27 that leave whole, which misses. Another 5 of its slowest cases hadn't ended. No rate was checked for a precursor of Mo, Ru or Hf, on a native oxide, or for any precursor on a layer. The SiO₂ slab isn't in its lowest form. The values here count from the slab as it was prepared, unless they say otherwise.", "definitions": "Energies are electronic ones, in eV, with no zero-point term. A binding energy, a top and a reaction energy count from the surface and the molecule apart, and are negative where they lie lower. A reaction's top is its highest saddle, or what stands in for one, and its products may lie higher still. Its barrier is that top above the whole molecule's bound state, as it's given. No barrier was searched between that state and the gas or a path's start, so the desorption barrier is taken as the binding's size. A reaction's values are those of the site where its path was followed, and its product may lie lower at another. A table of the fastest reaction's rates takes each method's own fastest at each temperature. But on a layer each reaction's way in from the gas was followed too, and gives the top where it's the harder step. A layer's loss counts from the intact layer, with any co-reactant apart. It's that of one of the better-held molecules, so a weaker one may go sooner, and the last ones later. A method that has no value for it is given r²SCAN+rVV10's in the fates. Those and the uptakes are a freshly dosed layer's, before any co-reactant. A star marks what is bound to the surface, and ·H a molecule or ligand that has taken up a hydrogen.", "rates": {"about": "Rates are by transition-state theory, from each named method's energies on r²SCAN+rVV10's structures, with a value for each temperature. The spread is the range of the methods' logarithms. rev-vdW-DF2 and optB88-vdW are close kin, so their agreement shows little. Gases are ideal, with their translation, rigid rotation, symmetry number and spin. Calculated vibrations are r²SCAN+rVV10's harmonic ones, of the whole molecule and of the surface's light atoms that it engages. A small imaginary one counts as real, and any under 50 cm⁻¹ is raised to that. Estimated vibrations come from a rule of ours, which turns a gas's rigid motions into soft vibrations and is fitted to calculated ones, so their prefactors are only typical ones. On 919 calculated states, most of them outside that fit, it misses the free energy's thermal part by 12% on average (about 13-fold in a rate at 280 °C), and by far more with bulky ligands, so it's shifted to match a like calculated state where there is one. For a bulky precursor that is bonded or reacting on an insulator's layer, that shift instead comes from fits of ours to how tightly its structure is held, made on about 4,000 calculated states. With each face left out in turn, they miss those states' thermal part by 5% on average (about threefold in a rate at 250 °C). They're less sure in the most crowded states, and at a top that is no saddle. On a conductor's layer the same fits are used, and are less sure, since they were made on insulators. They're corrected there by half of their mean miss on the clean face, for that precursor or else for others. Every site is taken to cover 0.2 nm², to match the calculated one, to ignore its neighbours and to trap each molecule that strikes it while it's empty. Desorption follows from that by detailed balance. “At once” marks a constant over kT/h, about 10¹³ s⁻¹, where this theory fails and no spread is given. A reaction's rate is how fast an unreacted site is converted for good, if that were its only reaction. A product can fall back until its by-product leaves, or until a further step uses it up, which is assumed to take a second. Only the time that a site spends unreacted is counted, so a rate can exceed that step's. A reaction with no barrier, whose product lies below the bound molecule, is taken straight from the gas, with no wait as that molecule, so its rate is an upper limit. A layer's group that leaves as a molecule counts as lost only once it's in the gas. An H atom that splits off an arriving molecule on a metal is assumed not to return. The rate includes the wait for a molecule, so it can't exceed the collisions, and methods that all reach that limit may still differ on the barrier. Tunnelling, other conformers and a weakly bound molecule's free gliding are left out, so the spread isn't the whole error. These are single steps on an ideal face, and not rates of growth.", "celsius": [150, 250, 350], "pressures_Pa": {"precursor": 10, "inhibitor": 100, "co-reactant": 100}}, "surfaces": {"W(110)": {"is": "bare W(110)", "work_function_eV": {"r²SCAN+rVV10": 4.99}}, "SiO₂": {"is": "amorphous SiO₂ with 4.1 OH per nm²", "note": "This is one patch of 1.5 nm² of one glass, whose sites differ from each other and from other patches'. It has strained small rings, and hollows about 5 Å deep.", "slab's_band_edges_from_the_vacuum_eV": {"r²SCAN+rVV10": {"highest_filled": -8.15, "lowest_empty": -1.93}, "HSE06-D3(BJ)": {"highest_filled": -9.09, "lowest_empty": -1.75}}}}, "precursor_on_the_clean_surfaces": {"SiO₂": {"whole_molecule": {"held_by": "no bond or hydrogen bond, going by distances", "shortest_distances_Å": {"its C to the face's H": 2.1}, "bader_charge_of_the_bound_molecule_e": 0.06, "binding_energy_eV": {"r²SCAN+rVV10": -1.2, "rev-vdW-DF2": -1.09, "optB88-vdW": -1.44, "HSE06-D3(BJ)": -1.35, "ωB97M-V": -1.3, "spread": "0.35 eV (29%)"}, "vibrations": "calculated", "desorption": {"log10_prefactor_per_second_at_250_C": 18.1, "log10_rate_constant_per_second": {"r²SCAN+rVV10": [5.3, 7.8, 9.4], "rev-vdW-DF2": [6.6, 8.9, 10.3], "optB88-vdW": [5.5, 7.5], "HSE06-D3(BJ)": [3.4, 6.3, 8.2], "ωB97M-V": [4.1, 6.8, 8.6]}}}, "fastest_reaction_by_r²SCAN+rVV10_at_250_C": {"equation": "O–H* + HfCp₂Me₂ → O–Hf(C₅H₅)₂Me* + CH₄", "doubts": ["Some of these results are doubtful; see the notes after them."], "sort": "exchange of its Me with the face's O–H", "lengths_at_its_top_Å": {"O–H, parting": 1.31, "Hf–C, parting": 2.43, "H–C, forming": 1.32, "Hf–O, forming": 3.58}, "reaction_energy_with_the_by_product_in_the_gas_eV": {"r²SCAN+rVV10": -2.51, "rev-vdW-DF2": -2.42, "optB88-vdW": -2.74, "HSE06-D3(BJ)": -2.58, "ωB97M-V": -2.59, "spread": "0.32 eV (13%)"}, "desorption_barrier_of_the_by_product_eV": {"r²SCAN+rVV10": 0.16, "rev-vdW-DF2": 0.15, "optB88-vdW": 0.22, "HSE06-D3(BJ)": 0.18, "ωB97M-V": 0.18, "spread": "0.07 eV (44%)"}, "vibrations": "calculated", "log10_prefactor_per_second_at_250_C": 12.4, "notes_on_the_results": {"doubts": ["Another proposed path, which might be lower, came to nothing in DFT."]}}, "other_reactions": [{"equation": "O–H* + HfCp₂Me₂ → O–Hf(C₅H₅)Me₂* + CpH", "doubts": ["Some of these results are doubtful; see the notes after them."], "r²SCAN+rVV10": {"reaction_energy_with_the_by_product_in_the_gas_eV": -0.49}, "notes_on_the_results": {"doubts": ["Its saddle is very loose, or another motion's."]}}]}}, "inhibitor_on_the_clean_surfaces": {"W(110)": {"cell": "1.13 nm², 64 atoms before the gas, 3×3 k-points and 510 eV", "whole_molecule": {"held_by": "2 bonds between its S and the face's W", "shortest_distances_Å": {"its S to the face's W": 2.42}, "bader_charge_of_the_bound_molecule_e": -0.22, "binding_energy_eV": {"r²SCAN+rVV10": -2.16, "rev-vdW-DF2": -1.87, "optB88-vdW": -1.83, "spread": "0.33 eV (15%)"}, "vibrations": "calculated", "desorption": {"log10_prefactor_per_second_at_250_C": 18.3, "log10_rate_constant_per_second": {"r²SCAN+rVV10": [-6.5, -1.8, 1.4], "rev-vdW-DF2": [-3.0, 1.1, 3.8], "optB88-vdW": [-2.5, 1.5, 4.2], "spread": [4.0, 3.3, 2.8]}}}, "fastest_reaction_by_r²SCAN+rVV10_at_250_C": {"equation": "BuSH → SBu* + H*, by S–H scission", "doubts": ["Some of these results are doubtful; see the notes after them."], "sort": "scission of its S–H bond", "bader_charge_of_the_gas's_atoms_at_its_end_e": -1.09, "vibrations": "calculated", "notes_on_the_results": {"doubts": ["No barrier was found on the path to its product, so its rate is an upper limit."]}}, "other_reactions": [{"equation": "BuSH → C₄H₉* + S* + H*, in which further bonds part too", "doubts": ["Some of these results are doubtful; see the notes after them."], "notes_on_the_results": {"doubts": ["Bonds other than its own changed too, and the energies include that.", "A path with a saddle 0.62 eV lower was passed over, for its poorer product or its other stages.", "Its reaction energy is that of a lower form of the product, to which no way was calculated."]}}]}, "SiO₂": {"whole_molecule": {"held_by": "2 hydrogen bonds between its S and the face's H", "shortest_distances_Å": {"its S to the face's H": 2.17}, "bader_charge_of_the_bound_molecule_e": 0.09, "binding_energy_eV": {"r²SCAN+rVV10": -0.94, "rev-vdW-DF2": -0.9, "optB88-vdW": -1.14, "HSE06-D3(BJ)": -1.03, "ωB97M-V": -0.94, "spread": "0.24 eV (26%)"}, "vibrations": "calculated", "desorption": {"log10_prefactor_per_second_at_250_C": 17.4, "log10_rate_constant_per_second": {"r²SCAN+rVV10": [7.6, 9.5, 10.8], "rev-vdW-DF2": [8.1, 9.9, 11.1], "optB88-vdW": [5.2, 7.5, 9.1], "HSE06-D3(BJ)": [6.5, 8.6, 10.0], "ωB97M-V": [7.6, 9.5, 10.8], "spread": [2.9, 2.0]}}}, "fastest_reaction_by_r²SCAN+rVV10_at_250_C": {"equation": "OH* + BuSH → SBu* + H₂O", "sort": "condensation of its S–H with the face's O–H group", "lengths_at_its_top_Å": {"S–H, parting": 1.68, "Si–O, parting": 1.74, "H–O, forming": 1.16, "Si–S, forming": 2.47}, "desorption_barrier_of_the_by_product_eV": {"r²SCAN+rVV10": 0.2, "rev-vdW-DF2": 0.06, "optB88-vdW": 0.13, "HSE06-D3(BJ)": 0.06, "ωB97M-V": 0.17, "spread": "0.14 eV (70%)"}, "vibrations": "calculated", "log10_prefactor_per_second_at_250_C": 11.9}, "other_reactions": [{"equation": "BuSH → SBu* + H*, by S–H scission, opening one of the face's Si–O bonds", "notes_on_the_results": {"doubts": ["At 250 °C its product mostly falls back.", "A path with a saddle 0.12 eV lower was passed over, for its poorer product or its other stages."]}}]}}, "inhibitor_layers": {"W(110)": {"form": "a layer of C₄H₉S from BuSH, held by S–W bonds (BuSH → C₄H₉S* + ½ H₂)", "molecules_in_the_cell": 9, "molecules_per_nm2": 6.1, "height_Å": 8.1, "bonds_to_the_face": {"S–W": {"for_each_molecule": 2.9, "mean_Å": 2.48}}, "share_of_the_face_hidden_from_above": 0.99, "widest_opening_from_above_Å": 0.4, "widest_opening_with_one_missing_Å": 3.0, "energy_of_adding_the_first_eV": {"r²SCAN+rVV10": -2.84, "rev-vdW-DF2": -2.58, "optB88-vdW": -2.56, "spread": "0.28 eV (10%)"}, "loss_by_heat": {"equation": "C₄H₉S* → C₄H₉* + S*", "doubts": ["Some of these results are doubtful; see the notes after them."], "vibrations": "calculated and estimated", "notes_on_the_results": {"doubts": ["By r²SCAN+rVV10 at 250 °C its product mostly falls back, so its rate of crossing is an upper limit on its decomposing by this path.", "In C₄H₉S* → C₄H₉* + S* nothing was followed to the gas. Its products were reached by no joined path, and may still lie far above their lowest places. So the molecule may decompose nearly as fast as it crosses that top.", "Its reaction energy is that of a lower form of the product, to which no way was calculated.", "The layer is crowded, in that its weakest molecule gains 0.6 eV less than a lone one in r²SCAN+rVV10. Any one molecule's loss can relieve that, so a fast loss may only thin the layer."]}}, "loss_by_H₂O": {"equation": "C₄H₉S* + H₂O → BuSH + OH*", "doubts": ["Some of these results are doubtful; see the notes after them."], "note": "In r²SCAN+rVV10 its top is crossed far faster than this, and the rate is set by the escape of what leaves.", "vibrations": "calculated", "notes_on_the_results": {"doubts": ["This is of H₂O's binding. The face has rearranged under the bound molecule, in that 1 of its W–S bonds parted. The binding includes that, and no barrier to it was searched for.", "The layer is crowded, in that its weakest molecule gains 0.6 eV less than a lone one in r²SCAN+rVV10. Any one molecule's loss can relieve that, so a fast loss may only thin the layer."]}}}, "SiO₂": {"form": "a layer of C₄H₉S from BuSH, held by S–Si bonds, in place of some of the face's OH (BuSH + OH* → C₄H₉S* + H₂O)", "molecules_in_the_cell": 5, "molecules_per_nm2": 3.4, "height_Å": 3.5, "bonds_to_the_face": {"S–Si": {"for_each_molecule": 1.0, "mean_Å": 2.11}}, "share_of_the_face_hidden_from_above": 0.94, "widest_opening_from_above_Å": 1.6, "face's_protons_left_in_the_cell": {"O–H": 1}, "energy_of_adding_the_first_eV": {"r²SCAN+rVV10": 0.24, "rev-vdW-DF2": 0.19, "optB88-vdW": 0.06, "HSE06-D3(BJ)": 0.06, "ωB97M-V": 0.2, "spread": "0.18 eV (75%)"}, "notes_on_the_results": {"doubts": ["By r²SCAN+rVV10 this form wouldn't be taken up in 100 s at 100 Pa and then stay for a second, between 100 and 300 °C, so the layer may not form.", "At 200 °C, with the inhibitor at 100 Pa and what it gives off at 0.1 Pa, this layer's free energy is about 1.7 eV a cell above that of the clean face, by r²SCAN+rVV10 and a lone molecule's thermal terms. So it would fill only with more of the inhibitor, or less of that gas."]}}}, "precursor_on_a_full_layer": {"W(110)": {"note": "These take the layer as given, though r²SCAN+rVV10 doesn't show it to stay at 150 or 250 or 350 °C.", "cell": "1.48 nm², with 210 atoms in the slab and its layer, 2×2 k-points and a cutoff of 510 eV", "not_searched": ["The clean face's reaction HfCp₂Me₂ → C₁₂H₁₅Hf* + H*, by C–H scission wasn't searched here."], "whole_molecule": {"held_by": "no bond or hydrogen bond, going by distances", "shortest_distances_Å": {"its Hf to an inhibitor's H": 3.49}, "height_of_its_Hf_above_the_undisturbed_layer's_highest_heavy_atom_Å": 4.2, "bader_charge_of_the_bound_molecule_e": 0.01, "binding_energy_eV": {"r²SCAN+rVV10": -0.44, "rev-vdW-DF2": -0.39, "optB88-vdW": -0.6, "spread": "0.21 eV (48%)"}, "vibrations": "estimated", "desorption": {"log10_rate_constant_per_second": {"r²SCAN+rVV10": ["at once", "at once", "at once"], "rev-vdW-DF2": ["at once", "at once", "at once"], "optB88-vdW": [12.0, "at once", "at once"]}}}}, "SiO₂": "It wasn't calculated, since this layer isn't shown to stay at any of these temperatures, by any of the methods."}, "precursor_on_a_layer_with_one_molecule_missing": {"W(110)": {"note": "These take the layer as given, though r²SCAN+rVV10 doesn't show it to stay at 150 or 250 or 350 °C.", "cell": "1.48 nm², with 196 atoms in the slab and its layer, 2×2 k-points and a cutoff of 510 eV", "not_searched": ["The clean face's reaction HfCp₂Me₂ → C₁₂H₁₅Hf* + H*, by C–H scission wasn't searched here."], "whole_molecule": {"held_by": "no bond or hydrogen bond, going by distances", "shortest_distances_Å": {"its H to an inhibitor's H": 2.21}, "height_of_its_Hf_above_the_undisturbed_layer's_highest_heavy_atom_Å": 3.0, "bader_charge_of_the_bound_molecule_e": 0.01, "binding_energy_eV": {"r²SCAN+rVV10": -0.58, "rev-vdW-DF2": -0.52, "optB88-vdW": -0.78, "spread": "0.26 eV (45%)"}, "vibrations": "estimated", "desorption": {"log10_rate_constant_per_second": {"r²SCAN+rVV10": [12.3, "at once", "at once"], "rev-vdW-DF2": ["at once", "at once", "at once"], "optB88-vdW": [9.9, 11.4, 12.4]}}}, "notes_on_the_results": {"doubts": ["The search met a form of the layer that lies 0.20 eV below the one that it was given, and its energies count from that."]}}, "SiO₂": "It wasn't calculated, since this layer isn't shown to stay at any of these temperatures, by any of the methods."}, "comparison": {"about": "These are calculated steps on ideal slabs, and no forecast of whether or where a film grows, even where the methods agree. A rule that we built on such steps called 22 of 50 published cases of selective deposition rightly (44%), where always saying “no selectivity” gets 25. What follows comes from the same states as the rates above. The precursor's uptake is how often an empty site gains it for at least a second. Where the bound molecule stays that long, every collision is assumed to count, less any that a calculated saddle before that state turns back. Otherwise it's the collisions times the chance of its likeliest reaction that leaves its central atom there. It has a range where a product can fall back or carry that atom off, or where the whole molecule, if it ignored its neighbours, would fill most sites but leaves within a second, as the further step that uses that state up takes a second or no time. Where r²SCAN+rVV10 has a by-product leave within that second, its calculated exit is the further step, and gives no range. By our own criterion the inhibitor stays where a lone molecule takes the layer's form within 100 s at 100 Pa, and then can't return to the gas within a second. A form that loses an H to a metal, or an acidic one to a bare metallic nitride's N or a metal's adsorbed O (whose hop to the metal is assumed), stays instead unless it's over 0.2 eV uphill in free energy, with that H adsorbed or gone as H₂ at 0.1 Pa, and always where we lack the H's energy. The layer is then taken to be complete, unless heat removes one of its molecules, or takes one over the top of a scission on a metal (other than a β hydrogen's), within a second, which may only thin it, and the precursor then has no rate. Nor has it where a form that wouldn't last crosses such a top, or loses one of two fragments other than H, sooner than it returns to the gas. Otherwise, where no form stays the surface is taken to be clean, though a few molecules may still break there, and where only another form does, whose layer wasn't calculated, the precursor has no rate. A layer is full by our own cut-off on what a further molecule gains, and a missing molecule's site is as it was before the inhibitor came. Further bonds, cross-links and reactions of a molecule's leftover ligands are left out, and only a few sorts of loss were searched. A form that has given off a by-product is assumed not to return, though on a hydroxylated oxide it might, by taking a neighbouring OH's proton.", "the_inhibitor's_fate": {"W(110)": {"r²SCAN+rVV10": ["thins or decomposes", "thins or decomposes", "thins or decomposes"], "rev-vdW-DF2": ["thins or decomposes", "thins or decomposes", "thins or decomposes"], "optB88-vdW": ["thins or decomposes", "thins or decomposes", "thins or decomposes"]}, "SiO₂": {"r²SCAN+rVV10": ["reacts too slowly to stay", "reacts too slowly to stay", "reacts too slowly to stay"], "rev-vdW-DF2": ["reacts too slowly to stay", "reacts too slowly to stay", "reacts too slowly to stay"], "optB88-vdW": ["reacts too slowly to stay", "reacts too slowly to stay", "reacts too slowly to stay"], "HSE06-D3(BJ)": ["reacts too slowly to stay", "reacts too slowly to stay", "reacts too slowly to stay"], "ωB97M-V": ["reacts too slowly to stay", "reacts too slowly to stay", "reacts too slowly to stay"]}}, "log10_of_the_precursor's_uptake_on_W(110)_over_that_on_SiO₂": {"without the inhibitor": {"r²SCAN+rVV10": [0.0, 0.0, 0.3], "rev-vdW-DF2": [0.0, 0.1, 0.4], "optB88-vdW": [0.0, 0.0, 0.0], "spread": [0.0, 0.1, 0.4]}}, "at_250_C": {"without the inhibitor": "By r²SCAN+rVV10, on W(110) the precursor binds by 4.4 eV and stays, and is assumed to be taken up at every collision, which is an upper limit, as any barrier on its way in is left out. On W(110) its bound state already has a bond far longer than in the gas, and so is partly reacted. On SiO₂ the precursor is taken up by reacting (O–H* + HfCp₂Me₂ → O–Hf(C₅H₅)₂Me* + CH₄), at about 10^4 s⁻¹. Its calculated uptake is within tenfold on the two by all 3 methods. It's over 1 s⁻¹ on both by all 3 methods."}}, "run_times": {"about": "Measured hours of all the calculations that this pair draws on, most of which other records share. A card is a GPU.", "programs": ["dft", "dft", "PET-MAD-S 1.6.0", "simple-dftd3 1.7"], "r²SCAN+rVV10": {"core_hours": 1661.65, "card_hours": 0.38}, "rev-vdW-DF2": {"core_hours": 221.86}, "optB88-vdW": {"core_hours": 225.56}, "HSE06-D3(BJ)": {"core_hours": 0.32, "card_hours": 0.15}, "ωB97M-V": {"core_hours": 0.99, "card_hours": 0.29}, "searches, and other runs": {"core_hours": 600.69, "card_hours": 0.22}}}